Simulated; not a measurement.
{"formula": "RbV(HPO3)2", "space_group": "Cmc2_1", "property": "phonon spectrum", "method": {"name": "harmonic phonons by finite displacements in r²SCAN+U", "program": "The DFT code for the forces and phonopy 4.13 for the dynamical matrices, with our own scripts for the force constants, their interpolation and the sums", "known_error": "In our tests of r²SCAN on magnetic insulators, mostly with a U, the highest optical frequency at Γ, without any longitudinal shift, was typically 1% from the measured one and at worst 35% (17 crystals), and the entropy, which lacks the spins' part, up to 22% too low (4). Those tests had phonopy's usual interpolation, and not this one, which hasn't been tested against measurement. It's least sure for the softest sound waves, which it can make too stiff or too soft, and so for the displacements, above all in layers, chains or molecules."}, "notes": ["The force constants are from frozen waves at 6 distinct wavevectors, on a superlattice that is at least 10 Å across.", "The LO–TO splitting is from Born charges and ε∞ found by perturbation theory with PBEsol+U, on the crystal as relaxed in PBEsol+U, with a U of 2.4 eV on V, so the longitudinal modes and the highest frequency are less sure than the rest.", "The sums over the modes are given whether or not the crystal survives to each temperature, and leave out anharmonicity, thermal expansion and the spins' part.", "An instability between the calculated wavevectors could be missed, as could a weak one to a uniform strain.", "The Debye temperature is that of a Debye spectrum with the same mean frequency, and can lie far from the usual one, which rests on the sound waves.", "Wavevectors q are in the reciprocal axes of the conventional cell. After ≡ comes the shortest equivalent one.", "The remaining notes are on the crystal's structure and ground state.", "In our tests on oxides, the gap in r²SCAN with a U missed measured ones by 0.5 eV on average, and was about as often too wide as too narrow.", "r²SCAN+U can choose the wrong magnetic order, or give one to a crystal that really has none.", "With a U, an order of the d orbitals can distort a crystal far more than it really does."], "caution": "Some of these results are doubtful; see the notes after them.", "values": {"has_imaginary_modes": false, "highest_frequency_cm-1": 2556, "optical_frequencies_at_gamma_cm-1": [44, 44, 70, 70, 75, 85, 86, 88, 90, 99, 103, 112, 115, 117, 121, 183, 183, 229, 229, 230, 231, 244, 248, 259, 260, 276, 277, 329, 330, 335, 336, 355, 364, 447, 447, 454, 454, 498, 498, 500, 500, 535, 554, 665, 693, 960, 960, 991, 992, 1017, 1018, 1020, 1020, 1026, 1028, 1041, 1041, 1051, 1056, 1071, 1079, 1081, 1088, 1107, 1108, 2472, 2475, 2555, 2556], "frequencies_at_zone_boundary_cm-1": {"q = (0, 0, 1/2)": [27, 27, 27, 27, 46, 46, 81, 81, 81, 81, 86, 86, 114, 114, 115, 115, 118, 118, 183, 183, 229, 229, 231, 231, 246, 246, 260, 260, 277, 277, 330, 330, 336, 336, 365, 365, 447, 447, 454, 454, 498, 498, 500, 500, 554, 554, 693, 693, 960, 960, 991, 991, 1018, 1018, 1020, 1020, 1027, 1027, 1041, 1041, 1054, 1054, 1080, 1080, 1088, 1088, 1108, 1108, 2475, 2475, 2556, 2556], "q = (1, 0, 0) ≡ (0, 1, 0)": [67, 67, 69, 72, 82, 83, 89, 90, 98, 103, 113, 114, 163, 163, 167, 169, 183, 186, 204, 204, 219, 220, 227, 228, 229, 229, 279, 279, 311, 312, 321, 322, 338, 338, 378, 383, 436, 436, 455, 456, 497, 498, 506, 509, 539, 542, 642, 647, 954, 954, 986, 986, 1022, 1023, 1026, 1027, 1031, 1033, 1045, 1049, 1063, 1068, 1080, 1081, 1095, 1099, 1203, 1212, 2472, 2472, 2553, 2553], "q = (1, 0, 1/2) ≡ (0, 1, 1/2)": [67, 67, 70, 70, 82, 82, 89, 89, 101, 101, 114, 114, 164, 164, 167, 167, 184, 184, 204, 204, 219, 219, 228, 228, 229, 229, 279, 279, 312, 312, 321, 321, 338, 338, 381, 381, 436, 436, 456, 456, 498, 498, 508, 508, 541, 541, 644, 644, 954, 954, 986, 986, 1023, 1023, 1026, 1026, 1032, 1032, 1047, 1047, 1066, 1066, 1080, 1080, 1097, 1097, 1207, 1207, 2472, 2472, 2553, 2553], "q = (1/2, 1/2, 0)": [67, 68, 69, 72, 83, 83, 86, 88, 100, 103, 111, 112, 163, 164, 172, 174, 183, 185, 213, 214, 216, 217, 224, 225, 239, 241, 273, 273, 312, 313, 330, 331, 339, 340, 384, 387, 434, 435, 457, 460, 494, 495, 508, 513, 540, 544, 643, 647, 970, 971, 1012, 1013, 1023, 1024, 1031, 1032, 1034, 1036, 1043, 1049, 1062, 1066, 1080, 1081, 1099, 1103, 1188, 1195, 2472, 2472, 2553, 2553], "q = (1/2, 1/2, 1/2)": [68, 68, 69, 69, 83, 83, 87, 87, 102, 102, 112, 112, 164, 164, 173, 173, 184, 184, 213, 213, 216, 216, 225, 225, 240, 240, 273, 273, 313, 313, 330, 330, 339, 339, 386, 386, 435, 435, 458, 458, 494, 494, 510, 510, 542, 542, 645, 645, 971, 971, 1012, 1012, 1024, 1024, 1031, 1031, 1035, 1035, 1046, 1046, 1064, 1064, 1081, 1081, 1101, 1101, 1191, 1191, 2472, 2472, 2553, 2553]}, "dispersion_cm-1": {"(ζ, 0, 0)": {"ζ = 0": [0, 0, 0, 44, 44, 70, 70, 75, 85, 86, 88, 95, 99, 103, 112, 116, 117, 121, 183, 184, 229, 229, 230, 232, 244, 248, 259, 260, 277, 277, 329, 330, 335, 355, 364, 421, 447, 448, 454, 454, 498, 498, 500, 503, 535, 554, 665, 693, 960, 962, 991, 992, 1017, 1018, 1020, 1024, 1027, 1041, 1041, 1051, 1056, 1070, 1071, 1081, 1088, 1107, 1108, 1169, 2472, 2475, 2555, 2556], "ζ = 1/2*": [65, 72, 74, 75, 81, 81, 99, 100, 118, 118, 148, 150, 152, 153, 164, 166, 172, 174, 192, 195, 204, 207, 240, 240, 241, 244, 277, 279, 307, 311, 327, 327, 347, 347, 369, 370, 441, 442, 458, 462, 495, 497, 507, 508, 540, 542, 643, 647, 970, 971, 1020, 1023, 1023, 1029, 1031, 1032, 1039, 1040, 1044, 1048, 1058, 1060, 1077, 1078, 1097, 1099, 1183, 1192, 2471, 2472, 2553, 2553], "ζ = 1": [67, 67, 69, 72, 82, 83, 89, 90, 98, 103, 113, 114, 163, 163, 167, 169, 183, 186, 204, 204, 219, 220, 227, 228, 229, 229, 279, 279, 311, 312, 321, 322, 338, 338, 378, 383, 436, 436, 455, 456, 497, 498, 506, 509, 539, 542, 642, 647, 954, 954, 986, 986, 1022, 1023, 1026, 1027, 1031, 1033, 1045, 1049, 1063, 1068, 1080, 1081, 1095, 1099, 1203, 1212, 2472, 2472, 2553, 2553]}, "(0, ζ, 0)": {"ζ = 0": [0, 0, 0, 44, 44, 70, 70, 75, 85, 86, 90, 94, 99, 103, 113, 115, 117, 121, 183, 183, 229, 229, 230, 231, 244, 248, 259, 260, 276, 277, 329, 335, 336, 355, 364, 411, 447, 447, 454, 454, 498, 498, 500, 500, 535, 554, 665, 693, 960, 960, 992, 993, 1017, 1018, 1020, 1020, 1027, 1028, 1041, 1041, 1051, 1071, 1079, 1081, 1083, 1090, 1108, 1199, 2472, 2475, 2555, 2556], "ζ = 1/2*": [41, 57, 62, 67, 79, 84, 87, 89, 96, 99, 99, 102, 137, 138, 142, 144, 145, 147, 196, 196, 213, 216, 228, 230, 232, 234, 280, 281, 287, 292, 327, 328, 353, 354, 370, 390, 443, 443, 453, 457, 497, 498, 503, 505, 537, 547, 654, 665, 958, 959, 986, 989, 1022, 1023, 1025, 1027, 1028, 1030, 1041, 1053, 1057, 1068, 1079, 1080, 1085, 1090, 1166, 1207, 2472, 2473, 2554, 2554], "ζ = 1": [67, 67, 69, 72, 82, 83, 89, 90, 98, 103, 113, 114, 163, 163, 167, 169, 183, 186, 204, 204, 219, 220, 227, 228, 229, 229, 279, 279, 311, 312, 321, 322, 338, 338, 378, 383, 436, 436, 455, 456, 497, 498, 506, 509, 539, 542, 642, 647, 954, 954, 986, 986, 1022, 1023, 1026, 1027, 1031, 1033, 1045, 1049, 1063, 1068, 1080, 1081, 1095, 1099, 1203, 1212, 2472, 2472, 2553, 2553]}, "(0, 0, ζ)": {"ζ = 0": [0, 0, 0, 44, 44, 70, 70, 75, 85, 86, 88, 90, 99, 112, 115, 117, 121, 123, 183, 183, 229, 229, 230, 231, 245, 248, 259, 260, 276, 277, 329, 330, 335, 336, 364, 366, 447, 447, 454, 454, 498, 498, 500, 500, 552, 554, 690, 693, 960, 960, 991, 992, 1017, 1018, 1020, 1020, 1027, 1028, 1041, 1041, 1053, 1056, 1079, 1081, 1087, 1088, 1107, 1108, 2474, 2475, 2555, 2556], "ζ = 1/4*": [14, 14, 24, 39, 39, 65, 74, 74, 84, 86, 86, 88, 106, 113, 116, 117, 120, 121, 183, 183, 229, 229, 231, 231, 246, 247, 259, 260, 276, 277, 330, 330, 335, 336, 364, 366, 447, 447, 454, 454, 498, 498, 500, 500, 553, 555, 691, 693, 960, 960, 991, 992, 1017, 1018, 1020, 1020, 1027, 1028, 1041, 1041, 1053, 1055, 1079, 1080, 1087, 1088, 1107, 1108, 2474, 2475, 2556, 2556], "ζ = 1/2": [27, 27, 27, 27, 46, 46, 81, 81, 81, 81, 86, 86, 114, 114, 115, 115, 118, 118, 183, 183, 229, 229, 231, 231, 246, 246, 260, 260, 277, 277, 330, 330, 336, 336, 365, 365, 447, 447, 454, 454, 498, 498, 500, 500, 554, 554, 693, 693, 960, 960, 991, 991, 1018, 1018, 1020, 1020, 1027, 1027, 1041, 1041, 1054, 1054, 1080, 1080, 1088, 1088, 1108, 1108, 2475, 2475, 2556, 2556]}}, "density_of_states": {"bin_width_cm-1": 200, "percent_of_modes": [27, 23, 14, 3, 4, 23, 0, 0, 0, 0, 0, 0, 6]}, "mean_frequency_cm-1": 615, "mean_frequency_by_element_cm-1": {"Rb": 81, "V": 297, "H": 1476, "P": 586, "O": 479}, "debye_temperature_of_the_mean_frequency_K": 1180, "widest_gap_cm-1": 1259, "branch_groups": [{"branches": 26, "range_cm-1": [0, 252], "kinetic_energy_percent": {"O": 53, "Rb": 23, "P": 16}}, {"branches": 4, "range_cm-1": [259, 313], "kinetic_energy_percent": {"O": 60, "V": 30}}, {"branches": 6, "range_cm-1": [321, 421], "kinetic_energy_percent": {"O": 54, "V": 39}}, {"branches": 4, "range_cm-1": [434, 465], "kinetic_energy_percent": {"O": 70, "P": 21}}, {"branches": 4, "range_cm-1": [493, 513], "kinetic_energy_percent": {"O": 73, "P": 17}}, {"branches": 2, "range_cm-1": [535, 555], "kinetic_energy_percent": {"O": 53, "P": 42}}, {"branches": 2, "range_cm-1": [640, 693], "kinetic_energy_percent": {"O": 62, "P": 33}}, {"branches": 2, "range_cm-1": [954, 975], "kinetic_energy_percent": {"O": 69, "P": 27}}, {"branches": 18, "range_cm-1": [984, 1212], "kinetic_energy_percent": {"H": 41, "O": 40, "P": 19}}, {"branches": 2, "range_cm-1": [2471, 2475], "kinetic_energy_percent": {"H": 97}}, {"branches": 2, "range_cm-1": [2553, 2556], "kinetic_energy_percent": {"H": 97}}], "zero_point_energy_meV_per_atom": 114.4, "vibrational_free_energy_meV_per_atom": {"50 K": 114, "100 K": 112, "200 K": 103, "298 K": 88, "600 K": 14, "1000 K": -134}, "vibrational_entropy_J_per_K_mol_atoms": {"50 K": 1.7, "100 K": 5.2, "200 K": 11.9, "298 K": 17.3, "600 K": 29.7, "1000 K": 40.7}, "isochoric_heat_capacity_J_per_K_mol_atoms": {"50 K": 3.3, "100 K": 7.2, "200 K": 12.1, "298 K": 15.1, "600 K": 20.2, "1000 K": 22.6}, "isochoric_specific_heat_at_298_K_J_per_g_K": 0.612, "mean_on_site_force_constant_N_per_m": {"Rb": 36, "V": 324, "H": 162, "P": 958, "O": 334}, "rms_displacement_along_one_axis_at_298_K_Å": {"Rb": 0.126, "V": 0.083, "H": 0.159, "P": 0.083, "O": 0.114}, "rms_displacement_along_one_axis_at_0_K_Å": {"Rb": 0.051, "V": 0.041, "H": 0.128, "P": 0.044, "O": 0.064}, "rms_displacement_by_axis_at_298_K_Å": {"Rb": {"a": 0.125, "b": 0.127, "c": 0.125}, "V": {"a": 0.068, "b": 0.07, "c": 0.107}, "H": {"a": 0.173, "b": 0.175, "c": 0.124}, "P": {"a": 0.075, "b": 0.076, "c": 0.095}, "O": {"a": 0.103, "b": 0.103, "c": 0.135}}}, "structure": {"cell": {"a": 5.333, "b": 9.34, "c": 12.702}, "sites": [["Rb", "4a", 0, 0.1642, 0], ["V", "4a", 0, 0.1682, 0.2944], ["H", "4a", 0, 0.1671, 0.5598], ["H", "4a", 0, 0.498, 0.7391], ["P", "4a", 0, 0.1661, 0.6702], ["P", "4a", 0, 0.4977, 0.8486], ["O", "4a", 0, 0.0095, 0.7011], ["O", "4a", 0, 0.3476, 0.3879], ["O", "8b", 0.2354, 0.4177, 0.8868], ["O", "8b", 0.2377, 0.2461, 0.7015]], "relaxed_in": "r²SCAN+U (U = 1 eV on V)", "starting_structure": "a calculated one from the Materials Cloud three-dimensional crystals database, as copied in the data set Massive Atomic Diversity"}, "ground_state": {"method": "r²SCAN+U", "program": "dft", "energy_above_hull_meV_per_atom": 0, "magnetic_order": "ferromagnetic", "kind_of_order_is_decided_in_this_method": false}, "notes_on_the_results": {"notes": ["For the interpolation, each force constant, apart from the dipoles' part, which is summed by Ewald's method, is shared among its pair's periodic images, with weights that fall as the seventh power of their distance, and the shares are then adjusted to meet Born and Huang's conditions of rotational invariance and zero stress. That leaves the modes at the superlattice's own wavevectors as they were calculated.", "The optical frequencies at Γ are without the shift of the longitudinal modes, which takes none above the highest.", "The zone's boundary is listed only where a wave doubles the cell. The softest mode there has 33% of its kinetic energy on O, 28% on Rb, 21% on P and 18% on V, and moves the atoms mostly along a.", "The forces are those of its calculated ferromagnetic order at 0 K.", "Its d or f orbitals are ordered, and how its modes split depends on which of their states the search found.", "The dispersion's lines are in the reciprocal axes of the conventional cell, and run from Γ up to the wave that doubles the primitive cell. A point with * is interpolated, which is least sure for the lowest branches, and can make a real mode imaginary, or an imaginary one real. At ζ = 0 the longitudinal modes have their shift for that direction.", "The remaining notes are on the crystal's structure and ground state.", "The crystal's relaxation began in space group P6_3mc with 24 atoms in the primitive cell, and didn't keep that symmetry.", "The magnetic order is undecided, since the lowest states are too close to rank with confidence.", "The gap depends on the order: in r²SCAN+U and on the same k-points, another state, with opposed spins and no net moment, has a gap that is 0.32 eV wider."]}, "run_times": {"this_property": ["r²SCAN+U single point, 184 runs (spin-polarised): from 32 s (24 atoms, 96 k-points) to 3.2 min (48 atoms, 48 k-points) on 16 vCPUs, summing to 5.2 h.", "PBEsol+U single point, 4 runs (24 atoms, spin-polarised): from 11 s (16 k-points, light settings) to 23 s (30 k-points) on 4 vCPUs (AMD EPYC), summing to 66 s.", "PBEsol+U search for the lowest filling of the orbitals, 2 runs (24 atoms, 12 k-points, spin-polarised, light settings): 12 s to 1.7 min each on 4 vCPUs (AMD EPYC).", "PBEsol+U relaxation, 2 runs (24 atoms, spin-polarised): 21 s (147 k-points, 2 steps) and 26 s (30 k-points, 10 steps) on 16 vCPUs (AMD EPYC).", "PBEsol+U single point with band energies, 2 runs (24 atoms, 147 k-points, spin-polarised): 21 s (bands at 8 k-points) and 31 s (bands at 59 k-points) on 16 vCPUs (AMD EPYC).", "PBEsol+U DFPT permittivity and Born charges with their ground state (24 atoms, 80 k-points, 320-point k-mesh for the field's response in a reduced basis, spin-polarised): 5.3 min on 16 vCPUs (AMD EPYC).", "phonopy, phonon spectrum and thermal properties from given force constants (24 atoms): 8 s on 4 vCPUs (AMD EPYC).", "phonopy, phonon spectrum and thermal properties from given force constants (24 atoms): 51 s on 1 vCPU (Intel Xeon).", "phonopy, phonon density of states from given force constants (24 atoms): 16 s on 1 vCPU (Intel Xeon).", "phonopy, phonon dispersion from given force constants (24 atoms): 1 s on 1 vCPU (Intel Xeon).", "Together these used 85 vCPU-hours."]}}